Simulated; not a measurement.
{"step": "AlH3(N(CH3)3)* → AlH3* + N(CH3)3*", "covered_by": "CO*, 6 in the cell, or 6.6 a nm²", "face": "CoAl(110)", "about": "Part of a network of reactions for the thermal atomic layer deposition of CoAl on itself. The slab was cut from the crystal at rev-vdW-DF2's lattice (a = 2.839 Å), and is 6.2 Å thick, with its lowest 50% of atoms held and Al and Co outermost. It's the face that NiAl and RhAl have lowest in rev-vdW-DF2, and its surface energy is 5% above that of CoAl's own lowest, (210), at the middle of the film's range of chemical potentials. In rev-vdW-DF2's tests of this slab with Cl, CO and an adatom, a finer k-mesh than the energies' moved an energy of adsorption by up to 0.02 eV (0.8%), a wider cell (where the site was the same) by 0.006 eV (0.3%), and more held layers by 0.04 eV (1.9%), where the percentages are of those energies' mean size. The clean slab has no moment in rev-vdW-DF2, but r²SCAN+rVV10 has a magnetic state that is 41 meV an atom lower, which isn't used.", "method": "Plane-wave PAW DFT in our DFT code. rev-vdW-DF2 made the structures and vibrations, from starts that learned potentials proposed, and r²SCAN+rVV10, optB88-vdW and RPBE are single points on those structures. optB88-vdW is close kin to rev-vdW-DF2, so their agreement shows little. RPBE has no dispersion, so it binds large fragments too weakly, to the slab and to each other. A star marks what is adsorbed. Energies are electronic, with no zero-point energy unless they say so. PET-MAD ran with D3 dispersion. The slab is Al32Co32, with its lowest 32 atoms held, in a cell of 0.91 nm² by 25 Å, with a dipole correction. Its k-mesh is 2×2 shifted for structures and 3×3 shifted for energies, which are extrapolated from a Gaussian smearing of 0.2 eV. Each energy had a search for lower electronic states. rev-vdW-DF2's also tested for a magnet, and the other methods have spin only where it found one. In a bond or a structure the slab's atoms are marked (s) and the layer's (l), and z is from the slab's highest atom under the layer alone. Atoms count as bonded within 1.22 times the sum of their covalent radii plus 0.1 Å, and hollows of different stacking aren't told apart. Wavenumbers are with the slab held still, so by the reduced mass the stretch of a bond to one of its atoms is too low, by up to about half where that atom is much the lighter. The layer is held still too, so the stretch of a heavy atom's bond to one of its light atoms can be several times too low. The layer's copies are spectators, and whatever the equation names is added to them. Every structure has that same count, which stay whole on the slab but are arranged anew, and its energy is taken against the layer alone, as its own search arranged it, which needn't be the lowest way. What is added can squeeze the spectators into the rest of a small cell, which can cost more than on a wide face at this coverage. Only a metal atom that is added, bare or in a complex, may bond to spectators, and not if one of its ligands is their like. Any other bond to one counts as another species, and so as another step. Whether such a layer would form, or last at a process's temperature, isn't tested here. Each reactant and product is at its lowest found, in a cell of its own with the whole layer. But AlH3(N(CH3)3)* was sought by landing the free molecule, so a lower form may lie behind a barrier. A path may pass through such a form, and the values still count from the given one.", "the_layer_alone_in_rev-vdW-DF2": {"copies_by_their_bonds": {"C to 1 Co": 6}}, "search": "The learned potential PET-MAD began 36 scans and 80 guesses with the bonds half made, tried tops in 96 further arrangements of the spectators, and refined the lowest. A further search put DFT's top on the clean face among the spectators. DFT tried only the lowest few paths, and a lower one may exist. Moves between sites, of the spectators too, are taken to be faster than the step.", "known_errors": ["Against 15 barriers of small molecules on Ru, Rh, Ir and NiAl, derived from measurements (three are those of functionals that match molecular beams, one of them RPBE), the mean absolute error was 0.41 eV (46% of the mean size) in rev-vdW-DF2, 0.50 (55%) in r²SCAN+rVV10, 0.35 (39%) in optB88-vdW and 0.16 (18%) in RPBE. On average rev-vdW-DF2 put the 7 from the gas 0.56 eV (77%) too low, the 5 splittings on the surface 0.29 eV (31%) too low and the 3 recombinations 0.28 eV (22%) too high. In rev-vdW-DF2, 29 differences between them of over 0.2 eV (0.87 on average) were 58% off, and 86% had the right sign. So rev-vdW-DF2 missed our pass mark (0.2 eV and 25%, with differences under 50% off and 85% right in sign). RPBE met it. Trends between faces are barely tested. No measured case had a halogen, a precursor or a large ligand, or was on Mo or a silicide.", "In all 26 whole reactions that were checked against tabulated enthalpies (of metal halides, carbonyls and RuO₄), all four methods put the way from the gaseous precursor to the film too far uphill, by a mean 1.6 to 1.9 eV a molecule (47% to 57% of the mean size). Their spread doesn't show this error, and how it's shared among the steps is unknown.", "That check is of clean faces. Among spectators only two values were checked, water's binding among O on Ru and CO's barrier to burning among O on Rh (with 0.44 of a layer, against the measured 0.5), and the mean absolute error was 0.18 eV (20% of the mean size) in rev-vdW-DF2, 0.33 (37%) in r²SCAN+rVV10, 0.18 (21%) in optB88-vdW and 0.27 (30%) in RPBE. These are too few for a pass.", "A lower arrangement may exist. A fragment that is no step's reactant has seldom had such a start.", "Of 161 random states and tops on covered faces, a search twice as long from another seed found one lower by over 0.1 eV for 29 (18%), by 1.12 eV at most, and only a higher one for 25. It found one for 1 of the 2 that had none.", "In 14 random cases with no spin in the narrower cells, VASP's r²SCAN+rVV10 gave the saddles' heights over their two ends within 0.008 eV of this program's on average (1.0% of their mean size), and 0.04 eV at worst."], "outcome": "On the lowest proposed path DFT found no saddle, and its products relaxed straight back to the reactants. The path may rise further, so the barrier is a lower bound for it. The top is no stationary point: DFT relaxed it with its reacting coordinates held where PET-MAD's path was highest, and with springs on any other bond within the adsorbate that was about to part.", "top_above_the_reactants_eV": {"covered": {"rev-vdW-DF2": 1.3, "r²SCAN+rVV10": 1.49, "optB88-vdW": 1.32, "RPBE": 0.63, "range": "0.86 eV, 73% of their mean size (0.19 eV without RPBE)"}, "clean": {"rev-vdW-DF2": 0.77, "r²SCAN+rVV10": 0.88, "optB88-vdW": 0.76, "RPBE": 0.59}}, "top_above_the_free_molecule_eV": {"covered": {"rev-vdW-DF2": -1.67, "r²SCAN+rVV10": -2.06, "optB88-vdW": -1.58, "RPBE": -0.78, "range": "1.28 eV, 84% of their mean size (0.48 eV without RPBE)", "signs": "agree"}, "clean": {"rev-vdW-DF2": -2.67, "r²SCAN+rVV10": -3.04, "optB88-vdW": -2.53, "RPBE": -1.88}}, "entrance": "PET-MAD pressed the molecule through the layer onto the slab and lifted it off in several ways, and DFT relaxed only the highest point of the lowest one or two, with the height of its centre held and springs that keep its bonds from stretching far, which can raise it. A point whose layer then moved by over 0.8 Å is passed over, so the easiest way in may be lower. It lay 4.3 Å from the slab, and at -0.35 eV against the free molecule in rev-vdW-DF2. So no clear barrier over the gas was seen, but the potential may hide one further in. The layer moved by up to 0.3 Å in that relaxation, so a point further in may lie higher.", "rates": {"about": "By transition-state theory, at kT/h over the highest in free energy of the top and the two sides, with no tunnelling, diffusion or count of equivalent paths. Where two fragments meet, a constant is per site, and is to be multiplied by both coverages. The adsorbate's atoms vibrate harmonically on a rigid slab, with imaginary modes and those under 50 cm⁻¹ raised to that, which understates the entropy of what is loosely bound. They leave out the layer's own vibrations and the entropy of its arrangements. The products apart have no energy here, so no rise to them is counted.", "°C": [200, 300, 400], "forward": {"rev-vdW-DF2_zero_point_change_to_the_top_eV": -0.11, "rev-vdW-DF2_prefactor_over_the_top_at_300_°C_per_s": "3.7e+13", "log10_rate_constant_per_s": {"rev-vdW-DF2": [0.7, 3.1, 4.7], "r²SCAN+rVV10": [-1.2, 1.5, 3.3], "optB88-vdW": [0.6, 2.9, 4.6], "RPBE": [7.9, 8.9, 9.7], "range": [9.1, 7.4, 6.4], "range_without_RPBE": [1.9, 1.6, 1.4]}}, "from_the_gas": {"about": "Of an ideal gas that is trapped at every collision, and then either leaves or takes this step, on 15 sites a nm². It assumes a free way to where the path begins, which may be a ready hole in the layer, so the real chance may be orders of magnitude lower.", "collisions_per_site_and_s_at_10_Pa": [8600.0, 7800.0, 7200.0], "log10_chance_per_collision_if_the_way_in_is_free": {"rev-vdW-DF2": [0.0, 0.0, 0.0], "r²SCAN+rVV10": [0.0, 0.0, 0.0], "optB88-vdW": [0.0, 0.0, 0.0], "RPBE": [0.0, 0.0, 0.0], "range": [0.0, 0.0, 0.0], "range_without_RPBE": [0.0, 0.0, 0.0]}}}, "in_rev-vdW-DF2": {"apart": {"AlH3(N(CH3)3)*": "Al to 2 Al and 2 Co; H to 1 Co (×2); H to 1 Al"}, "along_the_path": {"before": {"eV_against_the_top_on_the_structures_mesh": -1.29, "parting_Al1–N6_Å": 2.0, "bonded": "Al to 2 Al and 2 Co; H to 1 Co (×2); H to 1 Al"}, "top": {"eV_against_the_top_on_the_structures_mesh": 0.0, "parting_Al1–N6_Å": 3.81, "bonded": "Al to 2 Al and 2 Co; H to 1 Co (×2)"}}, "at_the_top": {"bonds_to_the_slab_Å": {"Al1–Co(s)": [2.37, 2.38], "Al1–Al(s)": [2.68, 3.06], "H15–Co(s)": [1.57], "H16–Co(s)": [1.57]}, "own_bonds_Å": {"C2–N6": 1.46, "N6–C7": 1.46, "N6–C11": 1.46, "Al1–H15": 1.84, "Al1–H16": 1.85, "Al1–H17": 1.57}, "bader_charge_e": "not given, as its basins were doubtful", "work_function_eV": {"the_layer_alone": 5.87, "with_it": 5.1}, "wavenumbers_cm-1": "30i 37 54 62 101 115 180 188 269 286 292 306 349 370 393 416 422 442 504 816 948 988 1024 1025 1036 1084 1085 1153 1257 1258 1391 1393 1425 1430 1433 1434 1452 1457 1458 1600 1616 1938 2820 2821 2834 2974 2976 2989 3021 3022 3039", "to_the_nearest_spectators_Å": ["H15–C(l) 2.65", "H16–C(l) 2.67", "H4–O(l) 2.77"], "structure_Å": "Al1 0.00 0.00 1.89; C2 0.95 -1.56 5.57; H3 -0.06 -1.26 5.25; H4 1.18 -2.55 5.15; H5 0.94 -1.65 6.68; N6 1.93 -0.59 5.12; C7 1.63 0.75 5.62; H8 1.66 0.78 6.73; H9 0.63 1.05 5.29; H10 2.36 1.47 5.23; C11 3.28 -1.00 5.48; H12 3.41 -1.04 6.59; H13 4.01 -0.28 5.08; H14 3.50 -1.99 5.07; H15 1.58 0.84 1.46; H16 -0.18 -1.78 1.42; H17 -0.45 0.24 3.38; Al(s) 1.91 -1.31 -0.11; Al(s) -1.45 1.04 -0.11; Co(s) -0.56 -1.29 -0.02; Co(s) 1.04 1.00 -0.01; C(l) 2.63 3.26 1.73; C(l) -2.17 -3.53 1.73; O(l) 2.48 -3.40 2.85"}}, "doubts": ["Some of these results are doubtful; see the notes after them."], "notes_on_the_results": {"doubts": ["On PET-MAD 21 of 112 starts of AlH3(N(CH3)3)* on the clean face broke up, so it may split as it lands. Its state is only the lowest that stayed whole."]}, "run_times": ["a search for a fragment's layers with the learned potential PET-MAD (92 atoms): 2,304 s on 16 vCPUs (AMD EPYC).", "anneals by molecular dynamics, and relaxations with a learned potential, and not DFT (76 atoms): 90 s on one shared H100.", "relaxations with a learned potential, and not DFT (76 atoms): 2 s on one shared H100.", "rev-vdW-DF2 relaxation of a slab in our DFT code, 4 runs (76 atoms): 61 to 153 s each on 16 vCPUs (AMD EPYC).", "rev-vdW-DF2 single point on a slab in our DFT code, with a search for lower electronic states, 4 runs (76 to 93 atoms): 32 to 385 s each on 16 vCPUs (AMD EPYC, Intel Xeon).", "a search for a fragment's poses with the learned potential PET-MAD (81 atoms): 1,030 s on 16 vCPUs (AMD EPYC).", "a search for a step's saddles with the learned potential PET-MAD, 3 runs (81 to 93 atoms): 1,243 to 3,519 s each on 16 vCPUs (AMD EPYC, Intel Xeon).", "a search for a fragment's poses among spectators with the learned potential PET-MAD (93 atoms): 1,287 s on 16 vCPUs (AMD EPYC).", "rev-vdW-DF2 search for a saddle and its ends in our DFT code, with the learned potential PET-MAD choosing the steps (93 atoms): 873 s on 16 vCPUs (Intel Xeon).", "r²SCAN+rVV10 single point on a slab in our DFT code, with a search for lower electronic states, 2 runs (76 to 93 atoms): 121 to 130 s each on 16 vCPUs (AMD EPYC).", "optB88-vdW single point on a slab in our DFT code, with a search for lower electronic states, 2 runs (76 to 93 atoms): 195 to 200 s each on 16 vCPUs (Intel Xeon).", "RPBE single point on a slab in our DFT code, with a search for lower electronic states, 2 runs (76 to 93 atoms): 22 to 26 s each on 16 vCPUs (AMD EPYC).", "rev-vdW-DF2 force constants of an adsorbate by finite differences in our DFT code, 3 runs (93 atoms): 342 to 427 s each on 16 vCPUs (AMD EPYC, Intel Xeon)."]}